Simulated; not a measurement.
{"formula": "MoNiPt2", "space_group": "Pmmn", "property": "Bader charges", "method": {"name": "r²SCAN, with Bader's analysis of the density", "program": "our DFT code", "known_error": "In our tests on over 100 crystals, our DFT code's and VASP's mean charges of an element differed by 0.01 e in the median, and by about 0.3 e at most, in perchlorates, where our DFT code's match a calculation with all the electrons."}, "notes": ["A Bader charge is not an oxidation state: in a salt it's usually smaller, and in an alloy it also counts how the atoms share the space.", "Our own script averages the atoms' charges, and gives any maximum of the density on a bond between two like atoms of a non-metal or metalloid to those atoms.", "Electrons between the atoms, as in an electride, count as an atom's unless the density has a maximum there.", "The values leave out spin–orbit coupling."], "structure": {"origin_choice": 2, "cell": {"a": 4.433, "b": 5.356, "c": 4.737}, "sites": [["Mo", "2a", 0.25, 0.25, 0.1544], ["Ni", "2b", 0.25, 0.75, 0.1564], ["Pt", "4e", 0.25, 0.501, 0.6744]], "relaxed_in": "r²SCAN", "starting_structure": "a calculated one, made by putting other elements into a structure from the Materials Project or the Crystallography Open Database and relaxing it with the learned potential PET-OMat"}, "values": {"mean_charges_e": {"Mo": 1.18, "Ni": 0.1, "Pt": -0.64}, "mean_basin_volumes_Å3": {"Mo": 12.3, "Ni": 10.6, "Pt": 16.7}}, "ground_state": {"method": "r²SCAN", "program": "our DFT code", "energy_above_hull_meV_per_atom": 10, "magnetic_order": "none", "kind_of_order_is_decided_in_this_method": false}, "run_times": {"this_property": ["Our DFT code, r²SCAN single point with Bader charges (8 atoms, 784 k-points): 34 s on 4 vCPUs (AMD EPYC)."]}}